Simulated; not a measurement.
{"title": "Later ligand exchange, on hydroxylated monoclinic HfO₂(001), with 7.6 bridging OH per nm²: first GaMe₃ binds at O–H and loses Me as CH₄; and in this step the grafted group loses Me as CH₄ to another O–H", "sort": "later ligand exchange", "process": "Steps of this sort occur in a precursor's half-cycle of atomic layer deposition. These molecules and this surface are one of many combinations that were calculated for comparison, and need not be a working process.", "equation": "O–H* + O–GaMe₂* → (O)₂GaMe* + CH₄", "notation": "A star marks what is bound to the surface. The atoms before a grafted atom count the surface's hydrogens that its ligands have taken, and it may be bonded to more. Me is methyl.", "surface": "hydroxylated monoclinic HfO₂(001), with 7.6 bridging OH per nm², carrying the product of O–H* + GaMe₃ → O–GaMe₂* + CH₄. Its Ga atom is bonded to two O of the face's own", "molecules": ["GaMe₃, trimethylgallium (TMGa)", "CH₄, methane"], "series": [{"series": "on several surfaces: first GaMe₃ binds at X–H and loses Me as CH₄; and in this step the grafted group loses Me as CH₄ to another X–H", "what_changes": "the surface", "here": "hydroxylated monoclinic HfO₂(001), with 7.6 bridging OH per nm²"}, {"series": "on hydroxylated monoclinic HfO₂(001), with 7.6 bridging OH per nm²: first MMe₃ binds at O–H and loses Me as CH₄; and in this step the grafted group loses Me as CH₄ to another O–H", "what_changes": "the central atom M", "here": "Ga"}, {"series": "on hydroxylated monoclinic HfO₂(001), with 7.6 bridging OH per nm²: GaMe₃ loses one Me after another, the first as it arrives from the gas", "what_changes": "the number of ligands already lost", "here": 1}], "method": {"slab": "The slab was cut from the bulk crystal, with 4 trilayers, of which the lowest is held. Water was split on it, at places that were sought with the learned potential PET-MAD and ranked in r²SCAN+rVV10. Its back has the same ending, which is held too. The cell has r²SCAN+rVV10's own lattice constants. For this record DFT relaxed all but the 36 held atoms of the slab's 128 (GaHf₃₂C₂H₂₁O₇₂), in a periodic cell of 10.18 by 10.37 Å at 90° (1.06 nm²) that is 27.5 Å high. Any DFT that went into making the slab beforehand, as for its lattice constants, was done in our DFT code, another plane-wave PAW code.", "dft": "Plane-wave PAW DFT in VASP 6.6.1, with a cutoff of 500 eV, the Γ point alone, Gaussian smearing of 0.01 eV and a dipole correction. Each gas is one molecule in a box, at the same cutoff. The PAW datasets are VASP's C_GW_new, Ga_d, H_GW, Hf_sv_GW and O_GW_new, whose projectors are applied in real space on slabs. Structures were converged on r²SCAN+rVV10's own forces, to 0.03 eV/Å unless a doubt says otherwise, by our optimiser, in which a learned potential only chooses the next point. Each energy is then a single point from a fresh start, with its total moment held at a whole number. Where a closed shell on a slab had orbitals that polarise easily, or a narrow gap, a start with opposed moments was tried too, and a triplet if that won, if the gap was narrow or, in r²SCAN+rVV10, if one atom had filled and empty levels close together. A molecule with a small gap was tried at other total moments. Other methods began from r²SCAN+rVV10's moments, and on a slab kept an open shell's total. The lowest state is given, and that search can miss a lower one. The values in HSE06-D3(BJ), rev-vdW-DF2 and RPBE are such single points on r²SCAN+rVV10's structures, and not those methods' own minima or saddles. RPBE has no dispersion term, so can put a state that dispersion binds, as it does a large adsorbed molecule, far too high. Short launches in RPBE start each run, seed its spins, and print the charges of r²SCAN+rVV10's orbitals, which they then hold still. Their energies and forces, of which VASP can warn, aren't used.", "search": "Paths were searched with the potential PET-MAD (PET-MAD-S 1.6, learned from r²SCAN without spin), with D3(BJ) added. From 24 choices of reacting atoms it relaxed 210 poses with the bonds half made, tried to climb from 32 of them to saddles, and drove the bonds from 20 other starts, and found 42 paths, repeats included. The choices were of these sorts: at an OH bonded to two Hf, with that group's own hydrogen; at an OH bonded to two Hf, with the proton of a neighbour, an OH bonded to two Hf; at an O atom bonded to three Hf, with the proton of a neighbour, an OH bonded to two Hf; at an O atom bonded to two Hf, with the proton of a neighbour, an OH bonded to two Hf; with the proton of an OH bonded to two Hf, the Ga keeping the bonds that it has. A second learned potential made 177 further searches for saddles. The path that is given began as the second potential's proposal. 10 of the lowest paths were then tried in DFT. The record gives one that runs downhill from the gas if there is one, and otherwise the lowest, preferring those without side reactions. Each saddle has a negative curvature in DFT, and was followed down on both sides. A lower path, or another reaction altogether, may exist.", "zero_point_terms": "They are harmonic, from the vibrations of 15 atoms at and around the reacting bonds, with all the others held. Each is for r²SCAN+rVV10's own states, and needn't suit a method whose value is between others. DFT's are from central differences of 0.03 Å, which soften the turning of an X–H, so that a free H₂'s or HF's reads up to about 200i cm⁻¹. "}, "known_errors": ["This sort of step missed our check against measurements. Against 4 measured apparent activation energies, of silanes with silica's OH and of water with Al–CH₃, with zero-point terms added, r²SCAN+rVV10 was off by 0.27 eV on average (31% of their mean size), and too low in 2. On the same structures the error was 0.26 eV (30%) in HSE06-D3(BJ), 0.28 eV (33%) in rev-vdW-DF2, 0.48 eV (56%) in RPBE. Of 5 differences over 0.3 eV between those cases, r²SCAN+rVV10 had the right sign in 3, and was off by 0.45 eV (55%) on average. One reference was measured in supercritical CO₂, and one is our slope through two measured rates. No barrier of a metal precursor, or on a nitride, was checked. As a rough test of energies, one molecule's ligand exchanges in r²SCAN+rVV10 released this share of a whole cycle's measured heat, which includes the film's condensation: 72% for Al₂O₃. These checks, and any counts of repeated searches, are from calculations in our DFT code, another code. On our DFT code's structures for 81 cases, VASP's barriers and energies differed from that code's by a mean 0.016 eV in r²SCAN+rVV10 (1.4% of their mean size), by 0.009 eV or less in HSE06-D3(BJ) and RPBE (under 1%), and by 0.031 eV in rev-vdW-DF2 (3%). In the 38 quickest of 64 cases that were repeated whole, r²SCAN+rVV10's values differed by a median 0.013 eV (1%). But three of those searches ended with another path or site, and had values up to fourfold, or 1.5 eV, apart.", "In 97 random steps of this kind, searched with one potential, a second search with twice the tries found a path more than 0.1 eV lower, or one with no barrier, in 16, where barriers averaged 0.9 eV. Three slower ones hadn't ended, and neither search can find a mechanism that wasn't among its routes.", "In our DFT code, a finer k-mesh moved barriers and reaction energies by under 0.01 eV on average (under 1%), and by 0.17 eV at most.", "Energies are electronic ones, extrapolated to no smearing, with no zero-point, thermal or entropy terms and no spin–orbit coupling. They hold for this slab and coverage, and the slab's size wasn't varied for this case."], "doubts": ["Some of these results are doubtful; see the notes after them."], "reacting_bonds": {"site_and_mechanism": "at an OH bonded to two Hf, with that group's own hydrogen", "bonds_to_form": ["H110–C121", "Ga120–O102"], "bonds_to_break": ["O102–H110", "Ga120–C121"]}, "outcome": "Two saddles were found on the path.", "values": [{"quantity": "barrier", "definition": "The energy of saddle 1 less that of the surface before the step. It's the path's largest rise from a minimum to a later saddle.", "eV": {"r²SCAN+rVV10": 1.58, "HSE06-D3(BJ)": 1.65, "rev-vdW-DF2": 1.51, "RPBE": 1.46}, "agreement": "The slab's 3 methods with dispersion span 0.14 eV, or 9% of r²SCAN+rVV10's value.", "zero_point_term_to_add_eV": {"r²SCAN+rVV10": -0.1}}, {"quantity": "reverse barrier", "definition": "The energy of saddle 1 less that of the path's end. It's the largest such rise on the way back from the path's end.", "eV": {"r²SCAN+rVV10": 1.45, "HSE06-D3(BJ)": 1.54, "rev-vdW-DF2": 1.41, "RPBE": 1.53}, "agreement": "The slab's 3 methods with dispersion span 0.13 eV, or 9% of r²SCAN+rVV10's value.", "zero_point_term_to_add_eV": {"r²SCAN+rVV10": -0.1}}, {"quantity": "reaction energy", "definition": "The energy of the products apart less that of the surface before the step. It's negative where the step releases energy. The surface after was relaxed from this path's end, and may not be in its lowest form.", "eV": {"r²SCAN+rVV10": 0.4, "HSE06-D3(BJ)": 0.39, "rev-vdW-DF2": 0.32, "RPBE": -0.2}, "agreement": "The slab's 3 methods with dispersion agree on the sign, and span 0.08 eV, or 20% of r²SCAN+rVV10's value. RPBE, without dispersion, has the opposite sign to r²SCAN+rVV10.", "zero_point_term_to_add_eV": {"r²SCAN+rVV10": -0.03}}, {"quantity": "reaction energy to the lowest product found", "definition": "The same equation's energy, to the lowest product of a separate search over sites and conformers, which a learned potential proposed and DFT relaxed. No path to that product was calculated. This case's series take this value. Its route or site, before it relaxed: at an OH bonded to two Hf, with that group's own hydrogen. In it O103 is bonded to Ga120, Hf98 and Hf93; Ga120 is bonded to O112, O103, O108 and C121.", "eV": {"r²SCAN+rVV10": -0.32, "HSE06-D3(BJ)": -0.26, "rev-vdW-DF2": -0.36, "RPBE": -0.79}, "agreement": "The slab's 3 methods with dispersion agree on the sign, and span 0.10 eV, or 31% of r²SCAN+rVV10's value. RPBE, without dispersion, has the same sign as r²SCAN+rVV10."}, {"quantity": "reaction energy before anything leaves", "definition": "The energy of the path's end less that of the surface before the step.", "eV": {"r²SCAN+rVV10": 0.14, "HSE06-D3(BJ)": 0.1, "rev-vdW-DF2": 0.11, "RPBE": -0.06}, "agreement": "The slab's 3 methods with dispersion agree on the sign, and span 0.04 eV, or 29% of r²SCAN+rVV10's value. RPBE, without dispersion, has the opposite sign to r²SCAN+rVV10.", "zero_point_term_to_add_eV": {"r²SCAN+rVV10": 0.0}}, {"quantity": "desorption energy of what leaves", "definition": "The energy of the products apart less that of the path's end. It includes the surface's relaxation afterwards, and no barrier to it was searched for.", "eV": {"r²SCAN+rVV10": 0.26, "HSE06-D3(BJ)": 0.29, "rev-vdW-DF2": 0.22, "RPBE": -0.14}, "agreement": "The slab's 3 methods with dispersion agree on the sign, and span 0.07 eV, or 27% of r²SCAN+rVV10's value. RPBE, without dispersion, has the opposite sign to r²SCAN+rVV10.", "zero_point_term_to_add_eV": {"r²SCAN+rVV10": -0.03}}], "rate_constants": {"about": "log₁₀ of rates in s⁻¹ over one saddle at one site, by harmonic transition-state theory. Each takes its method's energies, and r²SCAN+rVV10's quantum vibrations of the atoms that the zero-point terms cover, with those under 50 cm⁻¹ raised to that. The spread is that of the methods with dispersion. It isn't the whole error, since tunnelling, other paths, anharmonic motion and the other atoms' entropy are left out. None is given where a barrier is too low for the theory, or from a molecule that the method binds by under 3kT. They haven't been checked against measurements, and aren't rates of growth or etching.", "tables": [{"of": "From the surface before the step over saddle 1.", "rates": [{"celsius": 100, "log10_per_second": {"r²SCAN+rVV10": -7.8, "HSE06-D3(BJ)": -8.7, "rev-vdW-DF2": -6.8, "RPBE": -6.2}, "spread_in_decades": 1.9}, {"celsius": 200, "log10_per_second": {"r²SCAN+rVV10": -3.6, "HSE06-D3(BJ)": -4.2, "rev-vdW-DF2": -2.8, "RPBE": -2.3}, "spread_in_decades": 1.4}, {"celsius": 300, "log10_per_second": {"r²SCAN+rVV10": -0.8, "HSE06-D3(BJ)": -1.4, "rev-vdW-DF2": -0.2, "RPBE": 0.2}, "spread_in_decades": 1.2}, {"celsius": 400, "log10_per_second": {"r²SCAN+rVV10": 1.1, "HSE06-D3(BJ)": 0.6, "rev-vdW-DF2": 1.6, "RPBE": 2.0}, "spread_in_decades": 1.0}]}, {"of": "Backwards from the path's end over saddle 1. The molecule can desorb instead, so this doesn't rank gases by how readily they react.", "rates": [{"celsius": 100, "log10_per_second": {"r²SCAN+rVV10": -7.1, "HSE06-D3(BJ)": -8.4, "rev-vdW-DF2": -6.6, "RPBE": null}, "spread_in_decades": 1.8}, {"celsius": 200, "log10_per_second": {"r²SCAN+rVV10": -3.3, "HSE06-D3(BJ)": -4.4, "rev-vdW-DF2": -2.9, "RPBE": null}, "spread_in_decades": 1.5}, {"celsius": 300, "log10_per_second": {"r²SCAN+rVV10": -0.9, "HSE06-D3(BJ)": -1.8, "rev-vdW-DF2": -0.6, "RPBE": null}, "spread_in_decades": 1.2}, {"celsius": 400, "log10_per_second": {"r²SCAN+rVV10": 0.8, "HSE06-D3(BJ)": 0.1, "rev-vdW-DF2": 1.1, "RPBE": null}, "spread_in_decades": 1.0}]}]}, "notes": ["HSE06-D3(BJ)'s exact exchange is on VASP's coarser grid (PRECFOCK = Fast). "], "states": {"about": "All of these are r²SCAN+rVV10's, unless a key names another method. An atom's number is its place in the cell, and a bonded neighbour is any atom within about 1.3 times the sum of the covalent radii, which at a saddle can be a mere contact. Energies count from the surface before the step, with any arriving gas far away. An imaginary wavenumber is from DFT's curvature along a direction that the optimiser's model gave, so its size is roughly a lower limit. Stiff vibrations are the harmonic ones above 1300 cm⁻¹, of the atoms around the reacting bonds alone. A slab's gap and edges are those of the whole thin slab at its k-points, surface states and underside included, so they aren't the material's own. Where a molecule has no bound empty level, its LUMO is a state of its box. The dipole is the whole cell's, and is positive where its positive end is on top. Bader's charges are from VASP's smooth valence density, in basins that critic2 found, and in tests lay up to 0.23 e from those of our DFT code (about 6% of Si's, and 10% of H's). ", "in_order": [{"state": "the surface before the step", "is": "a minimum", "energy_eV": 0.0, "lengths_Å": {"H110–C121": 3.97, "Ga120–O102": 3.83, "O102–H110": 0.98, "Ga120–C121": 1.96}, "bonded_neighbours_Å": {"O102": "H110 0.98, Hf97 2.14, Hf94 2.17", "H110": "O102 0.98", "Ga120": "O112 1.92, O105 2.00, C125 1.96, C121 1.96", "C121": "H123 1.09, H122 1.09, H124 1.09, Ga120 1.96"}, "bader_charges_e": {"O102": -1.34, "H110": 0.66, "Ga120": 1.49, "C121": -0.34}, "gap_eV": {"r²SCAN+rVV10": 4.13, "HSE06-D3(BJ)": 5.11}, "band_edges_from_the_vacuum_eV": {"r²SCAN+rVV10": {"highest_filled": -6.45, "lowest_empty": -2.32}, "HSE06-D3(BJ)": {"highest_filled": -7.05, "lowest_empty": -1.94}}, "dipole_e_Å": -0.01}, {"state": "the path's start", "is": "a minimum", "energy_eV": 0.01, "lengths_Å": {"H110–C121": 4.13, "Ga120–O102": 3.85, "O102–H110": 0.98, "Ga120–C121": 1.96}}, {"state": "saddle 1", "is": "a saddle", "energy_eV": 1.58, "lengths_Å": {"H110–C121": 1.33, "Ga120–O102": 3.23, "O102–H110": 1.38, "Ga120–C121": 2.16}, "angles_deg": {"O102–H110–C121": 163, "Ga120–C121–H110": 75, "H110–O102–Ga120": 33, "C121–Ga120–O102": 55}, "imaginary_wavenumber_per_cm": 1127, "bonded_neighbours_Å": {"O102": "Hf94 2.05, Hf97 2.06", "H110": "C121 1.33", "Ga120": "O112 1.82, O105 1.92, C125 1.94, C121 2.16", "C121": "H123 1.09, H124 1.10, H122 1.10, H110 1.33, Ga120 2.16"}, "bader_charges_e": {"O102": -1.26, "H110": 0.4, "Ga120": 1.59, "C121": -0.57}, "gap_eV": {"r²SCAN+rVV10": 4.51, "HSE06-D3(BJ)": 5.66}, "dipole_e_Å": 0.29}, {"state": "intermediate 1", "is": "a minimum", "energy_eV": 1.04, "lengths_Å": {"H110–C121": 1.1, "Ga120–O102": 3.79, "O102–H110": 2.6, "Ga120–C121": 2.71}}, {"state": "saddle 2", "is": "a saddle", "energy_eV": 1.11, "lengths_Å": {"H110–C121": 1.09, "Ga120–O102": 3.56, "O102–H110": 3.09, "Ga120–C121": 3.56}, "angles_deg": {"O102–H110–C121": 153, "Ga120–C121–H110": 59, "H110–O102–Ga120": 56, "C121–Ga120–O102": 70}, "bonded_neighbours_Å": {"O102": "Hf94 1.97, Hf97 2.00", "H110": "C121 1.09", "Ga120": "O112 1.77, O105 1.85, C125 1.92", "C121": "H124 1.09, H123 1.09, H122 1.09, H110 1.09"}, "bader_charges_e": {"O102": -1.26, "H110": 0.0, "Ga120": 1.56, "C121": 0.04}, "gap_eV": {"r²SCAN+rVV10": 4.06, "HSE06-D3(BJ)": 5.14}, "dipole_e_Å": 0.48}, {"state": "the path's end", "is": "a minimum", "energy_eV": 0.14, "lengths_Å": {"H110–C121": 1.09, "Ga120–O102": 1.95, "O102–H110": 5.62, "Ga120–C121": 4.3}, "bonded_neighbours_Å": {"O102": "Ga120 1.95, Hf94 2.08, Hf97 2.14", "H110": "C121 1.09", "Ga120": "O112 1.84, O102 1.95, O105 1.97, C125 1.93", "C121": "H123 1.09, H124 1.09, H110 1.09, H122 1.09"}, "bader_charges_e": {"O102": -1.31, "H110": 0.0, "Ga120": 1.63, "C121": 0.02}, "gap_eV": {"r²SCAN+rVV10": 4.58, "HSE06-D3(BJ)": 5.73}, "dipole_e_Å": 0.18}, {"state": "the surface after the step", "is": "a minimum", "lengths_Å": {"Ga120–O102": 1.95}, "stiff_vibrations_per_cm": [1439, 1447, 3029, 3116, 3136], "bonded_neighbours_Å": {"O102": "Ga120 1.95, Hf94 2.08, Hf97 2.14", "Ga120": "O112 1.84, O102 1.95, O105 1.97, C125 1.93"}, "bader_charges_e": {"O102": -1.31, "Ga120": 1.63}, "gap_eV": {"r²SCAN+rVV10": 4.56, "HSE06-D3(BJ)": 5.71}, "band_edges_from_the_vacuum_eV": {"r²SCAN+rVV10": {"highest_filled": -6.6, "lowest_empty": -2.04}, "HSE06-D3(BJ)": {"highest_filled": -7.37, "lowest_empty": -1.65}}, "dipole_e_Å": 0.13}, {"state": "the leaving gas", "is": "a molecule of CH₄", "lengths_Å": {"H110–C121": 1.09}, "bonded_neighbours_Å": {"H110": "C121 1.09", "C121": "H124 1.09, H122 1.09, H110 1.09, H123 1.09"}, "bader_charges_e": {"H110": 0.01, "C121": 0.01}, "homo_lumo_gap_eV": {"r²SCAN+rVV10": 9.67, "HSE06-D3(BJ)": 10.15}}]}, "structures": {"about": "Positions in Å of the reacting groups and the atoms that hold them, with the vacuum along +z. The slab is periodic in its plane, so two bonded atoms may be printed a cell apart. The minima and saddles are r²SCAN+rVV10's.", "the path's start": "Hf94 1.67 7.95 15.52; Hf97 -1.37 10.54 15.80; O102 0.50 9.61 16.28; O105 -2.74 6.48 16.76; H110 1.11 10.23 16.73; O112 -2.18 8.98 16.87; Ga120 -2.16 7.66 18.26; C121 -0.40 7.00 18.82; H122 -0.43 5.92 18.97; H123 -0.12 7.44 19.78; H124 0.41 7.23 18.12; C125 -3.74 7.96 19.39", "saddle 1": "Hf94 1.60 8.03 15.54; Hf97 -1.30 10.54 15.81; O102 0.28 9.34 16.40; O105 -2.52 6.61 16.83; H110 0.01 8.62 17.54; O112 -2.36 9.14 16.95; Ga120 -1.97 7.85 18.19; C121 0.14 7.92 18.66; H122 0.08 6.83 18.81; H123 -0.05 8.42 19.62; H124 1.21 8.08 18.46; C125 -2.85 7.63 19.90", "saddle 2": "Hf94 1.58 8.07 15.56; Hf97 -1.24 10.53 15.80; O102 0.39 9.48 16.26; O105 -2.61 6.53 16.87; H110 0.97 7.94 18.87; O112 -2.25 9.04 16.96; Ga120 -2.08 7.75 18.15; C121 1.16 7.03 19.45; H122 0.54 6.20 19.07; H123 0.94 7.20 20.50; H124 2.20 6.75 19.31; C125 -2.04 7.58 20.06", "the path's end": "Hf94 1.60 8.03 15.56; Hf97 -1.35 10.60 15.81; O102 0.09 9.15 16.45; O105 -2.25 6.79 16.75; H110 5.26 7.92 18.68; O112 -2.44 9.27 17.04; Ga120 -1.11 8.14 17.61; C121 5.19 6.87 18.96; H122 4.26 6.44 18.59; H123 5.19 6.79 20.05; H124 6.06 6.35 18.56; C125 -0.31 7.52 19.25"}, "notes_on_the_results": {"doubts": ["The step draws O105 and O102, which are to hold Ga120, from 4.5 to 3.4 Å apart. Its energies include any strain of that, and may be far lower at a closer pair."]}, "run_times": ["search for the lowest product with the learned potential PET-MAD and D3(BJ), 2 runs (128 to 133 atoms): 457 to 521 s each on 16 vCPUs (AMD EPYC).", "first guesses at the step's saddles with the learned potential PET-MAD and D3(BJ), 2 runs (128 to 133 atoms): 314 to 1,051 s each on 16 vCPUs (AMD EPYC, Intel Xeon).", "relaxations with a learned potential, and not DFT, 2 runs (123 to 128 atoms): 17 to 38 s each on one shared H100.", "checks of the proposed structures with the learned potential PET-MAD and D3(BJ), 3 runs (128 to 133 atoms): 39 to 112 s each on 8 vCPUs (AMD EPYC, Intel Xeon).", "r²SCAN+rVV10 relaxation in VASP, with the learned potential PET-MAD choosing the steps, 9 runs (120 to 128 atoms): 405 to 2,105 s each on 32 vCPUs (AMD EPYC, Intel Xeon).", "r²SCAN+rVV10 single point in VASP, after a rough start in RPBE, 14 runs (120 to 128 atoms): 346 to 842 s each on 32 vCPUs (AMD EPYC, Intel Xeon).", "r²SCAN+rVV10 relaxation of a molecule in VASP, with the learned potential PET-MAD choosing the steps, 3 runs (5 to 13 atoms): 86 to 440 s each on 8 vCPUs (AMD EPYC, Intel Xeon).", "r²SCAN+rVV10 single point of a molecule in VASP, after a rough start in RPBE, 3 runs (5 to 13 atoms): 113 to 241 s each on 8 vCPUs (AMD EPYC).", "relaxations with the learned potential PET-MAD and D3(BJ), 2 runs (123 to 128 atoms): 85 to 127 s each on 16 vCPUs (Intel Xeon).", "search for the step's paths with the learned potential PET-MAD and D3(BJ) (128 atoms): 6,503 s on 16 vCPUs (AMD EPYC).", "searches for saddles and their ends with a learned potential, and not DFT, 3 runs (128 atoms): 28 to 370 s each on one shared H100.", "turning groups about their bonds, with no energies: 3 s on 4 vCPUs (Intel Xeon).", "r²SCAN+rVV10 search for saddles and their ends in VASP, with the learned potential PET-MAD choosing the steps (128 atoms): 18,294 s on 32 vCPUs (AMD EPYC).", "rev-vdW-DF2 single point in VASP, after a rough start in RPBE, 6 runs (123 to 128 atoms): 339 to 466 s each on 16 vCPUs (AMD EPYC, Intel Xeon).", "RPBE single point in VASP, after a rough start in RPBE, 6 runs (123 to 128 atoms): 234 to 299 s each on 16 vCPUs (AMD EPYC, Intel Xeon).", "HSE06-D3(BJ) single point in VASP, after a rough start in RPBE, 6 runs (123 to 128 atoms): 817 to 1,625 s each on 32 vCPUs (AMD EPYC, Intel Xeon).", "rev-vdW-DF2 single point of a molecule in VASP, after a rough start in RPBE (5 atoms): 45 s on 8 vCPUs (AMD EPYC).", "RPBE single point of a molecule in VASP, after a rough start in RPBE (5 atoms): 27 s on 8 vCPUs (AMD EPYC).", "HSE06-D3(BJ) single point of a molecule in VASP, after a rough start in RPBE (5 atoms): 24 s on 8 vCPUs (AMD EPYC).", "r²SCAN+rVV10 force constants by finite differences in VASP, 5 runs (123 to 128 atoms): 6,597 to 11,513 s each on 32 vCPUs (AMD EPYC, Intel Xeon).", "r²SCAN+rVV10 force constants by finite differences in VASP (5 atoms): 713 s on 8 vCPUs (AMD EPYC)."]}